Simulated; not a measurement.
{"formula": "BaAgScSe2S", "space_group": "Cmcm", "property": "infrared spectrum", "method": {"name": "r²SCAN, from the harmonic vibrations at Γ and the Born charges", "program": "dft", "known_error": "In our tests of r²SCAN on 200 measured infrared and Raman lines of 41 crystals, half of the frequencies were within 1.6% and nine in ten within 7%, soft ones worst, but no intensity was compared with a measurement."}, "notes": ["By symmetry, the optical modes are 5Ag + 4B1g + B2g + 5B3g, seen in Raman spectra alone; 6B1u + 6B2u + 4B3u, seen in infrared spectra alone; and 2Au, seen in neither.", "Only a few kinds of bond are examined in naming a mode's motion, so it may also stretch others.", "The lines are at their harmonic, transverse frequencies. Stability away from Γ wasn't calculated. Intensities are areas, averaged over directions and for a mole of the formula as it's written. A relative one has the largest as 100, and is null where symmetry forbids the line. Brackets give the direction of the field that is absorbed. Only the main shares of the kinetic energy are given.", "The remaining notes are on the crystal's structure and ground state.", "r²SCAN puts Cu's and Ag's filled d levels too high, so such a compound's gap is typically 0.6 to 1.1 eV too narrow, and can close."], "caution": "Some of these results are doubtful; see the notes after them.", "structure": {"cell": {"a": 4.128, "b": 13.906, "c": 10.249}, "sites": [["Ag", "4c", 0, 0.47, 0.25], ["Ba", "4c", 0, 0.7429, 0.25], ["Sc", "4a", 0, 0, 0], ["Se", "8f", 0, 0.3674, 0.0411], ["S", "4c", 0, 0.0711, 0.25]], "relaxed_in": "r²SCAN", "starting_structure": "a calculated one from the Open Quantum Materials Database"}, "values": {"infrared_active_lines": 16, "strongest_line_cm-1": 130, "its_intensity_km_per_mol": 725, "total_intensity_km_per_mol": 2363, "highest_polar_longitudinal_frequency_cm-1": 304, "lines": [{"frequency_cm-1": 30, "symmetry": "B1u (∥ c)", "relative_intensity": 44, "raman_active": false, "kinetic_energy": "Sc 45%, Se 33%"}, {"frequency_cm-1": 50, "symmetry": "B1g", "relative_intensity": null, "raman_active": true, "kinetic_energy": "Ag 62%, Ba 30%"}, {"frequency_cm-1": 59, "symmetry": "B3u (∥ a)", "relative_intensity": 2, "raman_active": false, "kinetic_energy": "Ag 60%, Se 35%"}, {"frequency_cm-1": 59, "symmetry": "Ag", "relative_intensity": null, "raman_active": true, "kinetic_energy": "Ag 53%, Ba 31%"}, {"frequency_cm-1": 64, "symmetry": "Au", "relative_intensity": null, "raman_active": false, "kinetic_energy": "Se 88%"}, {"frequency_cm-1": 67, "symmetry": "B3g", "relative_intensity": null, "raman_active": true, "kinetic_energy": "Ag 55%, Ba 23%, Se 20%"}, {"frequency_cm-1": 69, "symmetry": "B1g", "relative_intensity": null, "raman_active": true, "kinetic_energy": "Ba 58%, Ag 24%, Se 17%"}, {"frequency_cm-1": 81, "symmetry": "B3u (∥ a)", "relative_intensity": 2, "raman_active": false, "kinetic_energy": "Ba 70%"}, {"frequency_cm-1": 86, "symmetry": "B1u (∥ c)", "relative_intensity": 0, "raman_active": false, "kinetic_energy": "Se 41%, Ba 34%, Sc 24%"}, {"frequency_cm-1": 88, "symmetry": "B2u (∥ b)", "relative_intensity": 5, "raman_active": false, "kinetic_energy": "Se 53%, Ag 38%"}, {"frequency_cm-1": 89, "symmetry": "Ag", "relative_intensity": null, "raman_active": true, "kinetic_energy": "Ba 65%, Ag 23%"}, {"frequency_cm-1": 90, "symmetry": "B1u (∥ c)", "relative_intensity": 55, "raman_active": false, "kinetic_energy": "Ba 30%, Ag 28%, Sc 26%"}, {"frequency_cm-1": 93, "symmetry": "B3g", "relative_intensity": null, "raman_active": true, "kinetic_energy": "Ba 74%, Ag 16%"}, {"frequency_cm-1": 99, "symmetry": "B2u (∥ b)", "relative_intensity": 22, "raman_active": false, "kinetic_energy": "Ba 63%, Ag 24%"}, {"frequency_cm-1": 103, "symmetry": "B2g", "relative_intensity": null, "raman_active": true, "kinetic_energy": "Se 100%"}, {"frequency_cm-1": 109, "symmetry": "B1g", "relative_intensity": null, "raman_active": true, "kinetic_energy": "Se 83%"}, {"frequency_cm-1": 124, "symmetry": "B1u (∥ c)", "relative_intensity": 24, "raman_active": false, "kinetic_energy": "S 62%, Ag 21%"}, {"frequency_cm-1": 127, "symmetry": "B3g", "relative_intensity": null, "raman_active": true, "kinetic_energy": "Se 87%"}, {"frequency_cm-1": 127, "symmetry": "Au", "relative_intensity": null, "raman_active": false, "kinetic_energy": "Sc 88%"}, {"frequency_cm-1": 130, "symmetry": "B3u (∥ a)", "relative_intensity": 100, "raman_active": false, "kinetic_energy": "Sc 78%, Se 19%"}, {"frequency_cm-1": 147, "symmetry": "Ag", "relative_intensity": null, "raman_active": true, "kinetic_energy": "Se 96%"}, {"frequency_cm-1": 153, "symmetry": "B2u (∥ b)", "relative_intensity": 0, "raman_active": false, "kinetic_energy": "Sc 50%, Se 41%"}, {"frequency_cm-1": 184, "symmetry": "Ag", "relative_intensity": null, "raman_active": true, "kinetic_energy": "Se 73%, Ag 21%", "motion": "stretches Ag–Se"}, {"frequency_cm-1": 193, "symmetry": "B1u (∥ c)", "relative_intensity": 7, "raman_active": false, "kinetic_energy": "Se 44%, Sc 32%", "motion": "stretches Ag–Se"}, {"frequency_cm-1": 194, "symmetry": "B3g", "relative_intensity": null, "raman_active": true, "kinetic_energy": "Se 70%, Ag 23%", "motion": "stretches Ag–Se"}, {"frequency_cm-1": 213, "symmetry": "B2u (∥ b)", "relative_intensity": 6, "raman_active": false, "kinetic_energy": "Sc 43%, Se 39%"}, {"frequency_cm-1": 215, "symmetry": "B3g", "relative_intensity": null, "raman_active": true, "kinetic_energy": "S 81%"}, {"frequency_cm-1": 222, "symmetry": "B2u (∥ b)", "relative_intensity": 0, "raman_active": false, "kinetic_energy": "Sc 60%, Se 21%"}, {"frequency_cm-1": 222, "symmetry": "B1u (∥ c)", "relative_intensity": 4, "raman_active": false, "kinetic_energy": "Sc 60%, Se 25%"}, {"frequency_cm-1": 248, "symmetry": "Ag", "relative_intensity": null, "raman_active": true, "kinetic_energy": "S 87%"}, {"frequency_cm-1": 256, "symmetry": "B2u (∥ b)", "relative_intensity": 32, "raman_active": false, "kinetic_energy": "S 67%, Sc 29%"}, {"frequency_cm-1": 280, "symmetry": "B1g", "relative_intensity": null, "raman_active": true, "kinetic_energy": "S 91%", "motion": "stretches Ag–S"}, {"frequency_cm-1": 282, "symmetry": "B3u (∥ a)", "relative_intensity": 22, "raman_active": false, "kinetic_energy": "S 89%", "motion": "stretches Ag–S"}]}, "ground_state": {"method": "r²SCAN", "program": "dft", "energy_above_hull_meV_per_atom": 35, "magnetic_order": "none"}, "notes_on_the_results": {"notes": ["The Born charges, as means over directions and each element's atoms, are 0.46 for Ag, 2.96 for Ba, 3.97 for Sc, −2.45 for Se and −2.48 for S. A line's dipole needn't follow from the mean Born charges, since their principal values run from 2.44 to 3.69 for Ba, from 2.44 to 4.98 for Sc, from −2.92 to −2.00 for Se and from −3.46 to −1.95 for S.", "The polar mode at 30 cm⁻¹ is so soft that a small error in the forces would move it far."]}, "run_times": {"this_property": ["r²SCAN DFPT Γ-point phonons, permittivity and Born charges with their ground state (12 atoms, 81 k-points, further k-points of its own for the field's response): 83 s on 16 vCPUs (AMD EPYC).", "r²SCAN DFPT Γ-point phonons with their ground state (12 atoms, 270 k-points): 90 s on 16 vCPUs (AMD EPYC).", "Together these used 46 vCPU-minutes."]}}